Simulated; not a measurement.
{"material": "Na(110) on Nb-ended Nb₂AlC(0001) (211 MAX structure)", "family": "metal films on conducting carbides and nitrides", "design": {"metal": "Na(110)", "substrate": "Nb2AlC(0001):Nb"}, "interface": "Na(110) on Nb-ended Nb₂AlC(0001) (211 MAX structure)", "metal_structure": "bcc", "model": "A clean film on a clean face, at 0 K. It is strained to a common cell with at least six of its atoms to a layer, and never to a smaller one or a multiple of that, even where the two lattices match, so it usually meets the face at many different sites. The work of adhesion is the work to part them, or twice the metal's surface energy if that is less. The contact angle follows from it by the Young–Dupré equation.", "method": "r²SCAN+rVV10 with PAW at 450 eV, in the DFT code. The learned potential PET-MAD searched for the face's reconstruction and the film's placing, and DFT relaxed the lowest that it found, with the ceramic's lower half held and the film's outer layers rigid. There is no dipole correction. Each material's crystal and surface energy, and an insulator's band edges, were calculated once beforehand, and aren't among this design's timed runs.", "check_against_measurements": {"summary": "The work of adhesion was compared with published wetting, mostly read at second hand (Samsonov 1980, Xiao 1996, Nicholas 1998, Frage 2002, and others). Nearly all is of liquid drops, whose works were divided by 0.78, the median ratio of the liquids' measured tensions to the calculated surface energies. Only six pairs on these crystals were scored, too few for a verdict. Changes between Ag, Cu, Co and Ni on TiN were 0.89 J/m² off, against 1.68 for predicting none. The one change of substrate was 2.7 J/m² off, against a single doubtful angle for Co on ZrN, so the least change is supported only for a change of metal. On TiN and TiC, Ag, Cu, Co and Sn came out 0.5 to 1.2 J/m² too high. Pairs that reacted in the laboratory or were disputed were left out, though some are allowed here, such as Co on TiC. The angle was not scored, and the height is unchecked. Those six are all on the rock salt structure. Two that were found later, Cu on Mo₂C and Ag on Ti₂SnC, were missed by 0.1 and 0.2 J/m². The second was calculated to wet fully, so its value is just twice silver's surface energy. The other structures are unchecked, as are films of Sb, Bi and compounds.", "properties": {"work of adhesion": {"bar": "missed, with an error in a change of 1.30 J/m² where at most 0.45 was allowed, on 4 independent changes where 8 were needed", "least_change_taken_as_resolved": "1.5 J/m²"}}}, "warnings": ["This face's ending names its highest atoms, or an ionic crystal's highest cation, which needn't make up its whole outer plane."], "work_of_adhesion_J_per_m2": 0.53, "work_to_part_J_per_m2": 1.47, "work_to_part_before_sides_relax_J_per_m2": 1.5, "work_to_part_by_PET_MAD_J_per_m2": 1.28, "given_back_as_sides_relax_J_per_m2": {"film": 0.02, "ceramic": 0.01}, "contact_angle_degrees": 0, "metal_surface_energy_J_per_m2": 0.26, "ceramic_surface_energy_mean_of_both_faces_J_per_m2": 2.66, "first_layer_above_highest_ceramic_atom_angstrom": 2.88, "first_layer_to_nearest_ceramic_atom": {"Na–Nb": {"least_angstrom": 3.1, "mean_angstrom": 3.18, "film_atoms": 6, "film_atoms_near_the_least": 6, "near_means_within_angstrom": 0.35}, "Na–C": {"least_angstrom": 4.08, "mean_angstrom": 4.23, "film_atoms": 6, "film_atoms_near_the_least": 6, "near_means_within_angstrom": 0.35}, "Na–Al": {"least_angstrom": 7.69, "mean_angstrom": 7.71, "film_atoms": 6, "film_atoms_near_the_least": 6, "near_means_within_angstrom": 0.35}}, "in_the_top_angstrom_of_a_cell_of_the_bare_face": "1 Nb", "area_angstrom2": 74.9, "film_principal_strains": [0.0276, -0.0309], "angle_as_laid_between_film_shortest_in_plane_bond_and_face_shortest_repeat_degrees": 13.9, "k_mesh": [3, 3, 1], "crystals": ["Nb₂AlC is indexed in P63/mmc, with a = 3.099 Å, c = 13.924 Å, as DFT relaxed it. It started from the Materials Project's entry mp-996162, which PET-MAD relaxed first."], "structure_relaxed_by_PET_MAD": {"cell_angstrom": [[6.198, 5.368, 0.0], [-4.648, 8.051, 0.0], [0.0, 0.0, 34.734]], "elements": ["Nb", "Nb", "Nb", "Nb", "Nb", "Nb", "Nb", "Nb", "Nb", "C", "C", "C", "C", "C", "C", "C", "C", "C", "Nb", "Nb", "Nb", "Nb", "Nb", "Nb", "Nb", "Nb", "Nb", "Al", "Al", "Al", "Al", "Al", "Al", "Al", "Al", "Al", "Nb", "Nb", "Nb", "Nb", "Nb", "Nb", "Nb", "Nb", "Nb", "C", "C", "C", "C", "C", "C", "C", "C", "C", "Nb", "Nb", "Nb", "Nb", "Nb", "Nb", "Nb", "Nb", "Nb", "Al", "Al", "Al", "Al", "Al", "Al", "Al", "Al", "Al", "Na", "Na", "Na", "Na", "Na", "Na", "Na", "Na", "Na", "Na", "Na", "Na", "Na", "Na", "Na", "Na", "Na", "Na", "Na", "Na", "Na", "Na", "Na", "Na"], "positions_angstrom": [[3.066, 8.943, 17.192], [-1.536, 6.235, 17.196], [-0.036, 8.907, 17.192], [4.654, 6.287, 17.193], [0.003, 3.587, 17.213], [1.579, 6.264, 17.191], [1.529, 11.621, 17.209], [-3.11, 8.939, 17.186], [3.102, 3.57, 17.214], [-3.104, 5.358, 15.998], [-1.558, 8.036, 15.977], [-0.012, 10.714, 15.999], [-1.551, 2.69, 15.99], [0.024, 5.37, 15.989], [1.534, 8.04, 15.984], [-4.659, 8.049, 15.992], [1.551, 2.688, 15.99], [3.106, 5.364, 15.993], [-1.546, 4.471, 14.71], [-0.002, 7.15, 14.694], [1.543, 9.837, 14.708], [0.0, 1.791, 14.705], [1.555, 4.47, 14.703], [3.102, 7.157, 14.697], [-3.107, 7.147, 14.712], [-1.554, 9.838, 14.702], [4.646, 4.467, 14.71], [3.097, 8.95, 12.455], [-1.557, 6.26, 12.453], [-0.004, 8.948, 12.453], [4.649, 6.259, 12.455], [-0.002, 3.58, 12.455], [1.548, 6.26, 12.452], [1.544, 11.628, 12.454], [-3.103, 8.943, 12.455], [3.098, 3.577, 12.453], [-1.55, 4.473, 10.206], [0.0, 7.157, 10.206], [1.55, 9.84, 10.206], [0.0, 1.789, 10.206], [1.55, 4.473, 10.206], [3.099, 7.157, 10.206], [-3.099, 7.157, 10.206], [-1.55, 9.84, 10.206], [4.648, 4.473, 10.206], [-3.098, 5.368, 8.96], [-1.548, 8.052, 8.96], [0.001, 10.736, 8.96], [-1.548, 2.684, 8.96], [0.001, 5.368, 8.96], [1.551, 8.052, 8.96], [-4.647, 8.052, 8.96], [1.551, 2.684, 8.96], [3.1, 5.368, 8.96], [3.102, 8.947, 7.708], [-1.547, 6.263, 7.708], [0.003, 8.947, 7.708], [4.651, 6.263, 7.708], [0.003, 3.58, 7.708], [1.552, 6.263, 7.708], [1.552, 11.631, 7.708], [-3.096, 8.947, 7.708], [3.102, 3.58, 7.708], [-1.549, 4.473, 5.5], [0.0, 7.157, 5.5], [1.55, 9.841, 5.5], [0.0, 1.789, 5.5], [1.55, 4.473, 5.5], [3.099, 7.157, 5.5], [-3.099, 7.157, 5.5], [-1.549, 9.841, 5.5], [4.649, 4.473, 5.5], [1.595, 2.545, 20.032], [0.524, 6.138, 20.043], [0.867, 9.782, 20.002], [4.321, 5.046, 20.023], [4.302, 8.674, 20.028], [-2.908, 7.136, 19.939], [-0.215, 1.213, 23.206], [-0.736, 4.781, 23.307], [-1.227, 8.389, 23.182], [2.874, 3.897, 23.299], [2.369, 7.474, 23.191], [1.875, 11.078, 23.295], [1.292, 2.579, 26.258], [0.776, 6.158, 26.258], [0.259, 9.736, 26.258], [4.391, 5.263, 26.258], [3.875, 8.841, 26.258], [-2.84, 7.052, 26.258], [-0.257, 1.237, 29.234], [-0.774, 4.816, 29.234], [-1.29, 8.394, 29.234], [2.842, 3.921, 29.234], [2.325, 7.499, 29.234], [1.809, 11.078, 29.234]]}, "structure_relaxed_by_DFT": {"cell_angstrom": [[6.198, 5.368, 0.0], [-4.648, 8.051, 0.0], [0.0, 0.0, 34.734]], "elements": ["Nb", "Nb", "Nb", "Nb", "Nb", "Nb", "Nb", "Nb", "Nb", "C", "C", "C", "C", "C", "C", "C", "C", "C", "Nb", "Nb", "Nb", "Nb", "Nb", "Nb", "Nb", "Nb", "Nb", "Al", "Al", "Al", "Al", "Al", "Al", "Al", "Al", "Al", "Nb", "Nb", "Nb", "Nb", "Nb", "Nb", "Nb", "Nb", "Nb", "C", "C", "C", "C", "C", "C", "C", "C", "C", "Nb", "Nb", "Nb", "Nb", "Nb", "Nb", "Nb", "Nb", "Nb", "Al", "Al", "Al", "Al", "Al", "Al", "Al", "Al", "Al", "Na", "Na", "Na", "Na", "Na", "Na", "Na", "Na", "Na", "Na", "Na", "Na", "Na", "Na", "Na", "Na", "Na", "Na", "Na", "Na", "Na", "Na", "Na", "Na"], "positions_angstrom": [[3.081, 8.949, 17.135], [-1.543, 6.243, 17.145], [-0.024, 8.926, 17.138], [4.656, 6.28, 17.135], [0.002, 3.581, 17.151], [1.568, 6.262, 17.128], [1.537, 11.624, 17.157], [-3.107, 8.944, 17.138], [3.101, 3.574, 17.151], [-3.107, 5.367, 15.951], [-1.564, 8.039, 15.946], [-0.008, 10.728, 15.951], [-1.552, 2.692, 15.944], [0.006, 5.364, 15.944], [1.54, 8.048, 15.942], [-4.654, 8.047, 15.949], [1.547, 2.684, 15.946], [3.107, 5.363, 15.945], [-1.553, 4.472, 14.688], [-0.006, 7.153, 14.684], [1.542, 9.839, 14.689], [-0.003, 1.788, 14.685], [1.549, 4.47, 14.686], [3.097, 7.156, 14.681], [-3.108, 7.151, 14.692], [-1.554, 9.837, 14.687], [4.645, 4.469, 14.69], [3.097, 8.947, 12.439], [-1.555, 6.261, 12.438], [-0.002, 8.945, 12.438], [4.648, 6.258, 12.439], [-0.001, 3.578, 12.438], [1.547, 6.26, 12.438], [1.546, 11.627, 12.438], [-3.101, 8.943, 12.439], [3.098, 3.575, 12.439], [-1.55, 4.473, 10.206], [0.0, 7.157, 10.206], [1.55, 9.84, 10.206], [0.0, 1.789, 10.206], [1.55, 4.473, 10.206], [3.099, 7.157, 10.206], [-3.099, 7.157, 10.206], [-1.55, 9.84, 10.206], [4.648, 4.473, 10.206], [-3.098, 5.368, 8.96], [-1.548, 8.052, 8.96], [0.001, 10.736, 8.96], [-1.548, 2.684, 8.96], [0.001, 5.368, 8.96], [1.551, 8.052, 8.96], [-4.647, 8.052, 8.96], [1.551, 2.684, 8.96], [3.1, 5.368, 8.96], [3.102, 8.947, 7.708], [-1.547, 6.263, 7.708], [0.003, 8.947, 7.708], [4.651, 6.263, 7.708], [0.003, 3.58, 7.708], [1.552, 6.263, 7.708], [1.552, 11.631, 7.708], [-3.096, 8.947, 7.708], [3.102, 3.58, 7.708], [-1.549, 4.473, 5.5], [0.0, 7.157, 5.5], [1.55, 9.841, 5.5], [0.0, 1.789, 5.5], [1.55, 4.473, 5.5], [3.099, 7.157, 5.5], [-3.099, 7.157, 5.5], [-1.549, 9.841, 5.5], [4.649, 4.473, 5.5], [1.596, 2.526, 20.019], [0.586, 6.094, 20.063], [0.721, 9.717, 20.055], [4.298, 5.075, 20.042], [4.267, 8.663, 20.039], [-2.884, 7.053, 19.995], [-0.212, 1.218, 23.15], [-0.749, 4.79, 23.238], [-1.215, 8.387, 23.126], [2.863, 3.896, 23.241], [2.382, 7.472, 23.136], [1.854, 11.072, 23.245], [1.303, 2.587, 26.244], [0.786, 6.165, 26.244], [0.27, 9.744, 26.244], [4.402, 5.271, 26.244], [3.885, 8.849, 26.244], [-2.829, 7.06, 26.244], [-0.247, 1.245, 29.22], [-0.763, 4.823, 29.22], [-1.28, 8.402, 29.22], [2.852, 3.929, 29.22], [2.336, 7.507, 29.22], [1.819, 11.085, 29.22]]}, "work_of_adhesion_is_capped": "The calculated work to part is larger than the metal's own work of cohesion, so the work of adhesion is the latter. The work to part is the interface's, and a margin of under about 0.1 J/m² doesn't settle which would break first.", "run_times": ["search of a film's placings with PET-MAD (96 atoms): 47 s on 16 vCPUs (AMD EPYC).", "r²SCAN+rVV10 relaxation of a slab, 5 runs (24 to 96 atoms): 26 to 192 s each on 16 vCPUs (AMD EPYC, Intel Xeon)."]}